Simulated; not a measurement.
{"formula": "YbFe5P3", "space_group": "Pnma", "property": "altermagnetism and spin splitting", "method": {"name": "r²SCAN", "program": "The DFT code and BoltzTraP2 26.3.1", "known_error": "Its classing of a given order agreed with a second analysis for all 137 antiferromagnets in our tests, and r²SCAN overstated the largest splitting by 40% in the one metal that we set against photoemission (Yang et al., arXiv:2405.12575)."}, "notes": ["The remaining notes are on the crystal's structure and ground state.", "r²SCAN binds trivalent Yb too weakly, by about 0.6 eV for each Yb atom beyond its usual error, and divalent YbCl₂ by 0.4, in our tests against measurement. It also puts Yb's filled 4f levels too high, which narrows the gap of a compound of divalent Yb or closes it.", "r²SCAN can give a metal moments that are too large, or that the real one lacks, and can choose the wrong order."], "structure": {"cell": {"a": 12.232, "b": 3.607, "c": 10.744}, "sites": [["Yb", "4c", 0.2078, 0.25, 0.0891], ["Fe", "4c", 0.182, 0.25, 0.7914], ["Fe", "4c", 0.1909, 0.25, 0.3821], ["Fe", "4c", 0.4355, 0.25, 0.9634], ["Fe", "4c", 0.4766, 0.25, 0.2209], ["Fe", "4c", 0.4967, 0.25, 0.5923], ["P", "4c", 0.1172, 0.25, 0.5889], ["P", "4c", 0.3769, 0.25, 0.7625], ["P", "4c", 0.38, 0.25, 0.4166]], "relaxed_in": "r²SCAN", "starting_structure": "a calculated one from the Materials Project"}, "values": {"is_altermagnet": true, "largest_spin_moment_within_a_sphere_μB": 2.94, "wave_type": "d", "mean_splitting_in_the_top_1_eV_of_filled_states_eV": 0.006, "mean_splitting_in_the_bottom_1_eV_of_empty_states_eV": 0.016, "largest_splitting_in_those_filled_states_eV": 0.095, "largest_spin_polarisation_of_a_current_percent": null, "is_clearly_below_other_sorts_of_order": null, "best_other_order_less_best_altermagnet_meV_per_magnetic_atom": 13}, "ground_state": {"method": "r²SCAN", "program": "dft", "energy_above_hull_meV_per_atom": 0, "magnetic_order": "antiferromagnetic"}, "notes_on_the_results": {"notes": ["In the calculated order, spins are parallel out to 2.75 Å, and opposed in all of the Fe3–Fe4 pairs at 2.81 Å and in all of the Fe2–Fe4 pairs at 2.85 Å. An element's sites are numbered as they come in the structure. The real crystal's pattern can be another.", "It is an altermagnet, of d-wave type. No translation or inversion takes one spin's atoms to the other's, but a twofold screw rotation does. So the two spins' bands are split, with a sign that changes across two surfaces through Γ. Of the orders that were searched, the best that isn't an altermagnet lies 13 meV per Fe higher. An order that alternates from cell to cell is no altermagnet. For each of the 7 distinct ways to double the cell, the one that is most like this order was also run, with no atom moved from this order's own relaxed structure. The lowest of those, which alternates across the (100) planes, lies 31 meV per Fe higher. The energy that is given for the best other order counts the lowest of the doubled cells too.", "The splittings leave out spin–orbit coupling, and are between each band and the same band of the other spin at its k-point. A mean splitting is over a mesh of 251 k-points that is skewed to keep off the planes where symmetry allows no splitting. The largest splitting found in the top 1 eV of the filled states is 0.095 eV, between −0.29 and −0.19 eV from the Fermi level, at a point near k = (0.26, 0.31, 0.17). Bands are paired in order of energy, which understates a splitting where they cross. By BoltzTraP2, at 300 K and with one relaxation time for both spins, a current is polarised by 4% at most, which is less than the k-mesh resolves. Here k is in the reciprocal axes of the conventional cell.", "The remaining notes are on the crystal's structure and ground state.", "Spin–orbit coupling takes the ground state's density of states at the Fermi level from 0.50 to 0.63 per eV per atom."]}, "run_times": {"this_property": ["r²SCAN single point with band energies (36 atoms, 180 k-points, bands at 125 k-points, spin-polarised): 2.2 min on 16 vCPUs (AMD EPYC).", "BoltzTraP2, band interpolation and Boltzmann transport for one spin (36 atoms, 39 bands, 128 irreducible k-points): 3 s on 16 vCPUs (AMD EPYC).", "r²SCAN single point, 8 runs (spin-polarised): from 58 s (36 atoms, 96 k-points) to 7.5 min (72 atoms, 48 k-points) on 16 vCPUs, summing to 34 min.", "Together these used 9.7 vCPU-hours."]}}